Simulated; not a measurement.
{"material": "amorphous Ga₀.₉Si₀.₁O₁.₅₅ on SiGe", "family": "amorphous insulators on silicon, germanium and other cubic channels", "design": {"channel": "SiGe", "host": "Ga", "guest": "Si", "share": 0.1, "nitrogen": 0}, "what": "one periodic stack of amorphous Ga₀.₉Si₀.₁O₁.₅₅ and SiGe(001), with two interfaces", "formula": "Ga50Ge44O103Si50", "method": "A stack is periodic, with two abrupt interfaces on SiGe(001), and has no native oxide, interlayer, hydrogen or fixed charge. The insulator has just enough extra anions to take the electrons of the faces' cut bonds. The channel is an unstrained, ordered cell of eight atoms, and not a random alloy. The insulator was melted and quenched between the faces by the learned potential PET-MAD, with every mass set to 25 u, under restraints that keep the channel whole, its back bonds free of anions, the anions apart and the film unpolarised. Then r²SCAN relaxed it for up to about eight steps at one k-point, with the channel's inner planes held, and lined up the two sides by the potentials at their atoms. The insulator's edges are medians over 6 cells of the glass alone, which PET-MAD quenched and r²SCAN relaxed. They are from PBE0 with 1/ε∞ of exact exchange, in one snapshot of PET-MAD's zero-point and 300 K vibrations. The channel's edges are HSE06's at r²SCAN's lattice, with the valence edge raised as spin–orbit coupling raises r²SCAN's. The code is our DFT code, but for the channel's lattice and spin–orbit shift and the glass's ε∞, which are VASP's.", "check_against_measurements": {"summary": "This method failed its check, against internal photoemission from one group on 12 channels and photoemission from seven groups on silicon. Between channels, a change in the insulator's conduction edge over the channel's valence edge was 0.68 eV off (root mean square), where 0.5 was allowed and predicting no change gives 0.70. A change of insulator was 0.69 eV off for electrons, against 0.64, and 0.87 for holes, against 0.92. Without silica, both were about twice as far off as predicting no change. Against internal photoemission, the conduction edges of insulators other than silica lay 0.5 eV too low on silicon, on average, and 0.5 eV too high on germanium. Barriers for holes were 0.7 eV too high on average, and Al₂O₃'s and HfO₂'s on silicon 0.9 to 2.3 eV too high. Nine of the alloy channels weren't compared, SiGe among them. The channel's gap, which the barrier for electrons subtracts, is unchecked, as are the density, the permittivity and the bonds.", "properties": {}}, "caveats": ["The potential feels no long-range field, and it sets where the ions near the interface end up, and so the interface's dipole. Melting eight pairs again in r²SCAN moved their mean barriers by up to 0.7 eV, and the standard errors leave that out.", "A stack has a gap if r²SCAN gives it over 0.3 eV at its one k-point. The others are averaged in, and the mean is unsound if they are the majority.", "By our own rule, a cell is partly crystallised if its cations' strongest Bragg peak is over half a perfect crystal's. Glassy ones have 0.15 to 0.4 of it, and some lie between.", "The hybrid's gaps of these glasses can miss those of real films by about 2 eV either way. Silica's is 9.9 eV against a measured 8.9 (Afanas'ev and Stesmans, 2000)."], "this_stack": {"electron_barrier_ev": 0.545, "hole_barrier_ev": 3.739, "r2scan_gap_at_one_k_point_ev": 0.661}, "mean_of_all_stacks": {"electron_barrier_ev": null, "hole_barrier_ev": null, "percent_with_a_gap": 30.0}, "partly_crystallised": false, "strongest_bragg_peak_of_the_cations": 0.18, "mean_atom_of_the_channel_faces": {"bonds_to_insulator_anions": 2.125, "bonds_to_insulator_cations": 0.0, "bonds_along_the_face": 0.0, "share_with_under_four_bonds": 0.0}, "largest_force_left_ev_angstrom": 0.16, "quench_ps": 14.4, "structure_from_learned_potential": {"lattice_angstrom": [[11.106, 0.0, 0.0], [0.0, 11.106, 0.0], [0.0, 0.0, 33.01]], "sites_fractional": [["Si", 0.0092, 0.0128, 0.4103], ["Ge", 0.2057, 0.2227, 0.4189], ["Si", 0.9989, 0.476, 0.4254], ["Ge", 0.2832, 0.7684, 0.4247], ["Si", 0.4767, 0.9945, 0.4279], ["Ge", 0.7867, 0.2712, 0.416], ["Si", 0.5322, 0.4672, 0.4339], ["Ge", 0.7183, 0.7169, 0.4269], ["Si", 0.1194, 0.3787, 0.3768], ["Ge", 0.375, 0.1229, 0.3811], ["Si", 0.1319, 0.8697, 0.3791], ["Ge", 0.4039, 0.6167, 0.3843], ["Si", 0.6278, 0.3751, 0.3786], ["Ge", 0.8833, 0.1294, 0.3707], ["Si", 0.6115, 0.875, 0.3846], ["Ge", 0.8828, 0.6199, 0.3845], ["Si", 0.0078, 0.2561, 0.3331], ["Ge", 0.2484, 0.0002, 0.3366], ["Si", 0.0026, 0.7478, 0.3388], ["Ge", 0.256, 0.5085, 0.3396], ["Si", 0.5017, 0.2492, 0.3383], ["Ge", 0.7409, 0.9956, 0.3384], ["Si", 0.5022, 0.7521, 0.3377], ["Ge", 0.7508, 0.5048, 0.3379], ["Si", 0.1223, 0.125, 0.2944], ["Ge", 0.3778, 0.375, 0.2944], ["Si", 0.1223, 0.625, 0.2944], ["Ge", 0.3778, 0.875, 0.2944], ["Si", 0.6223, 0.125, 0.2944], ["Ge", 0.8778, 0.375, 0.2944], ["Si", 0.6223, 0.625, 0.2944], ["Ge", 0.8778, 0.875, 0.2944], ["Si", 0.0027, 0.0, 0.2523], ["Ge", 0.2472, 0.25, 0.2523], ["Si", 0.0027, 0.5, 0.2523], ["Ge", 0.2472, 0.75, 0.2523], ["Si", 0.5027, 0.0, 0.2523], ["Ge", 0.7472, 0.25, 0.2523], ["Si", 0.5027, 0.5, 0.2523], ["Ge", 0.7472, 0.75, 0.2523], ["Si", 0.1223, 0.375, 0.2103], ["Ge", 0.3778, 0.125, 0.2103], ["Si", 0.1223, 0.875, 0.2103], ["Ge", 0.3778, 0.625, 0.2103], ["Si", 0.6223, 0.375, 0.2103], ["Ge", 0.8778, 0.125, 0.2103], ["Si", 0.6223, 0.875, 0.2103], ["Ge", 0.8778, 0.625, 0.2103], ["Si", 0.0027, 0.25, 0.1682], ["Ge", 0.2472, 0.0, 0.1682], ["Si", 0.0027, 0.75, 0.1682], ["Ge", 0.2472, 0.5, 0.1682], ["Si", 0.5027, 0.25, 0.1682], ["Ge", 0.7472, 0.0, 0.1682], ["Si", 0.5027, 0.75, 0.1682], ["Ge", 0.7472, 0.5, 0.1682], ["Si", 0.1223, 0.125, 0.1262], ["Ge", 0.3778, 0.375, 0.1262], ["Si", 0.1223, 0.625, 0.1262], ["Ge", 0.3778, 0.875, 0.1262], ["Si", 0.6223, 0.125, 0.1262], ["Ge", 0.8778, 0.375, 0.1262], ["Si", 0.6223, 0.625, 0.1262], ["Ge", 0.8778, 0.875, 0.1262], ["Si", 0.0022, 0.9965, 0.0821], ["Ge", 0.2521, 0.2479, 0.0856], ["Si", 0.0015, 0.4998, 0.0854], ["Ge", 0.254, 0.7464, 0.0816], ["Si", 0.5, 0.002, 0.0839], ["Ge", 0.75, 0.2509, 0.084], ["Si", 0.5, 0.5031, 0.0817], ["Ge", 0.7474, 0.7498, 0.0844], ["Si", 0.1264, 0.3729, 0.0462], ["Ge", 0.3896, 0.1395, 0.0419], ["Si", 0.1275, 0.8701, 0.0401], ["Ge", 0.387, 0.63, 0.0333], ["Si", 0.6267, 0.3779, 0.0423], ["Ge", 0.8795, 0.1291, 0.0403], ["Si", 0.6189, 0.8753, 0.0429], ["Ge", 0.8998, 0.6455, 0.0445], ["Si", 0.0301, 0.2365, 0.0037], ["Ge", 0.2415, 0.0267, 0.004], ["Si", 0.0762, 0.7402, 0.9851], ["Ge", 0.2283, 0.5023, 0.9976], ["Si", 0.5283, 0.2438, 0.9979], ["Ge", 0.7236, 0.0226, 0.0024], ["Si", 0.5307, 0.7528, 0.9915], ["Ge", 0.7477, 0.5292, 0.0073], ["O", 0.2108, 0.2673, 0.4726], ["O", 0.6878, 0.5579, 0.737], ["Si", 0.8669, 0.8515, 0.9402], ["Ga", 0.9851, 0.4021, 0.8313], ["O", 0.9017, 0.8053, 0.835], ["O", 0.1592, 0.7742, 0.9469], ["O", 0.8059, 0.1455, 0.7776], ["O", 0.1906, 0.7392, 0.549], ["Ga", 0.9039, 0.4845, 0.5655], ["O", 0.3032, 0.5729, 0.868], ["O", 0.9293, 0.633, 0.6781], ["O", 0.3283, 0.1507, 0.6105], ["O", 0.5221, 0.0382, 0.5843], ["O", 0.0336, 0.5683, 0.5436], ["Ga", 0.6917, 0.143, 0.8929], ["O", 0.5841, 0.3787, 0.4738], ["Ga", 0.1497, 0.1609, 0.8484], ["Ga", 0.705, 0.2619, 0.6572], ["O", 0.4609, 0.6797, 0.7518], ["Ga", 0.9071, 0.9573, 0.8609], ["O", 0.9363, 0.7781, 0.9752], ["O", 0.0361, 0.0354, 0.8374], ["Ga", 0.3322, 0.3745, 0.4887], ["Ga", 0.4675, 0.3887, 0.6448], ["Ga", 0.2389, 0.1868, 0.6579], ["O", 0.1629, 0.7554, 0.8185], ["Si", 0.8436, 0.6938, 0.643], ["O", 0.8784, 0.0121, 0.6911], ["Ga", 0.1214, 0.1645, 0.5093], ["O", 0.3976, 0.4607, 0.7508], ["O", 0.6828, 0.1985, 0.5365], ["O", 0.0097, 0.7917, 0.4854], ["O", 0.0412, 0.2506, 0.8155], ["O", 0.7102, 0.2809, 0.8557], ["Ga", 0.0835, 0.6853, 0.6785], ["Ga", 0.6732, 0.2187, 0.8037], ["O", 0.6543, 0.1784, 0.7067], ["Ga", 0.3601, 0.5975, 0.7156], ["O", 0.4022, 0.6688, 0.5962], ["O", 0.3854, 0.4066, 0.5954], ["Ga", 0.0324, 0.699, 0.5797], ["O", 0.2603, 0.9409, 0.8807], ["Ga", 0.847, 0.9911, 0.6361], ["O", 0.9769, 0.3734, 0.8886], ["O", 0.1244, 0.1335, 0.9891], ["O", 0.3813, 0.8916, 0.4414], ["O", 0.8816, 0.9783, 0.5117], ["O", 0.8033, 0.4359, 0.5215], ["O", 0.1164, 0.4876, 0.8087], ["Si", 0.2457, 0.9065, 0.6748], ["O", 0.7971, 0.7508, 0.9124], ["Ga", 0.1052, 0.5026, 0.7521], ["O", 0.9653, 0.0685, 0.5918], ["O", 0.4186, 0.265, 0.5212], ["O", 0.7794, 0.4829, 0.9542], ["Ga", 0.4335, 0.1816, 0.8635], ["O", 0.4894, 0.8263, 0.9521], ["O", 0.2922, 0.5035, 0.5215], ["O", 0.607, 0.1246, 0.9858], ["O", 0.913, 0.3525, 0.596], ["Ga", 0.4226, 0.9261, 0.9118], ["Si", 0.8914, 0.8699, 0.478], ["O", 0.7045, 0.6791, 0.6548], ["O", 0.4526, 0.0364, 0.6649], ["Ga", 0.4555, 0.6286, 0.8641], ["Ga", 0.0223, 0.2336, 0.5911], ["Si", 0.4672, 0.1065, 0.6226], ["O", 0.471, 0.3277, 0.9638], ["O", 0.4335, 0.337, 0.8756], ["Ga", 0.8233, 0.2662, 0.5102], ["Ga", 0.0171, 0.3009, 0.7012], ["O", 0.638, 0.4144, 0.6555], ["O", 0.5654, 0.5513, 0.5444], ["O", 0.231, 0.7345, 0.4748], ["Ga", 0.6763, 0.0854, 0.5773], ["O", 0.3401, 0.8289, 0.7013], ["Ga", 0.4131, 0.5459, 0.5622], ["Ga", 0.4121, 0.0694, 0.7881], ["O", 0.0961, 0.5965, 0.9914], ["O", 0.7759, 0.9502, 0.5791], ["O", 0.6267, 0.5845, 0.4524], ["Ga", 0.1591, 0.607, 0.8466], ["Ga", 0.329, 0.2692, 0.5695], ["Ga", 0.4096, 0.4177, 0.9214], ["O", 0.904, 0.9453, 0.4359], ["O", 0.1341, 0.6766, 0.625], ["O", 0.5092, 0.0713, 0.8989], ["O", 0.997, 0.3183, 0.9629], ["O", 0.7467, 0.1256, 0.627], ["O", 0.8865, 0.8314, 0.6385], ["Ga", 0.2707, 0.7538, 0.6], ["O", 0.6284, 0.374, 0.7882], ["Ga", 0.6924, 0.4476, 0.8366], ["Ga", 0.678, 0.5946, 0.925], ["O", 0.0859, 0.5209, 0.4606], ["Ga", 0.1457, 0.8557, 0.5105], ["O", 0.2829, 0.9875, 0.9532], ["O", 0.3414, 0.9153, 0.7892], ["Ga", 0.8785, 0.6696, 0.869], ["Ga", 0.1553, 0.9194, 0.9226], ["Ga", 0.2945, 0.8445, 0.8365], ["Ga", 0.3285, 0.321, 0.7321], ["Ga", 0.6327, 0.5613, 0.6821], ["O", 0.7642, 0.0264, 0.864], ["Ga", 0.8166, 0.1452, 0.7204], ["O", 0.773, 0.9502, 0.9566], ["O", 0.168, 0.2467, 0.5591], ["O", 0.1673, 0.3528, 0.7307], ["O", 0.642, 0.6513, 0.9797], ["O", 0.1106, 0.85, 0.69], ["Ga", 0.8497, 0.5408, 0.7547], ["Ga", 0.4326, 0.8412, 0.747], ["Ga", 0.5716, 0.2117, 0.493], ["O", 0.7721, 0.7844, 0.473], ["Ga", 0.8565, 0.349, 0.9283], ["O", 0.7661, 0.2184, 0.9346], ["Ga", 0.1171, 0.3411, 0.9211], ["O", 0.5253, 0.08, 0.4636], ["Si", 0.9116, 0.9639, 0.5599], ["O", 0.5152, 0.5573, 0.9129], ["O", 0.5366, 0.1355, 0.8187], ["O", 0.2451, 0.4344, 0.9448], ["Ga", 0.5462, 0.52, 0.7714], ["O", 0.3895, 0.4341, 0.4413], ["O", 0.0919, 0.1118, 0.4351], ["O", 0.2653, 0.8957, 0.6271], ["O", 0.5643, 0.5685, 0.8256], ["O", 0.8473, 0.4747, 0.8095], ["O", 0.8801, 0.6281, 0.5984], ["O", 0.7552, 0.5534, 0.877], ["O", 0.895, 0.3773, 0.4383], ["O", 0.2045, 0.046, 0.6881], ["O", 0.5272, 0.9759, 0.7497], ["O", 0.0004, 0.8528, 0.5639], ["O", 0.1806, 0.209, 0.8992], ["O", 0.0889, 0.2482, 0.6491], ["Ga", 0.5156, 0.0947, 0.7113], ["O", 0.3973, 0.1744, 0.7441], ["O", 0.0106, 0.1527, 0.7339], ["O", 0.0049, 0.9415, 0.7658], ["Ga", 0.0343, 0.9903, 0.7124], ["O", 0.5402, 0.2334, 0.6292], ["O", 0.3499, 0.3024, 0.6763], ["Ga", 0.974, 0.1123, 0.7888], ["O", 0.9763, 0.6542, 0.7633], ["O", 0.4627, 0.5443, 0.6753], ["Ga", 0.0127, 0.7927, 0.7912], ["O", 0.854, 0.273, 0.6863], ["O", 0.9767, 0.92, 0.913], ["O", 0.9704, 0.2178, 0.5244], ["O", 0.0239, 0.6071, 0.8773], ["Ga", 0.6579, 0.5008, 0.5057], ["O", 0.1912, 0.6048, 0.7152], ["O", 0.3048, 0.1386, 0.8287], ["O", 0.1746, 0.0126, 0.5127], ["O", 0.9617, 0.4362, 0.7331], ["O", 0.7442, 0.2109, 0.4639], ["Ga", 0.1575, 0.5998, 0.5047], ["O", 0.4336, 0.7973, 0.8661]]}, "structure_after_r2scan": {"lattice_angstrom": [[11.106, 0.0, 0.0], [0.0, 11.106, 0.0], [0.0, 0.0, 33.01]], "sites_fractional": [["Si", 0.0098, 0.0085, 0.4092], ["Ge", 0.2035, 0.22, 0.4174], ["Si", 0.9952, 0.4739, 0.4231], ["Ge", 0.2832, 0.7679, 0.4227], ["Si", 0.4747, 0.9926, 0.4259], ["Ge", 0.7858, 0.2692, 0.4148], ["Si", 0.5235, 0.4689, 0.4291], ["Ge", 0.7157, 0.7149, 0.4248], ["Si", 0.1187, 0.376, 0.3761], ["Ge", 0.3734, 0.1229, 0.3804], ["Si", 0.1321, 0.8658, 0.3785], ["Ge", 0.403, 0.6176, 0.3837], ["Si", 0.628, 0.3701, 0.3777], ["Ge", 0.8833, 0.127, 0.3705], ["Si", 0.6116, 0.8734, 0.3841], ["Ge", 0.8798, 0.6199, 0.3842], ["Si", 0.0061, 0.2547, 0.3325], ["Ge", 0.2472, 0.9988, 0.3361], ["Si", 0.0005, 0.7466, 0.3382], ["Ge", 0.2555, 0.5063, 0.3391], ["Si", 0.5003, 0.2479, 0.3373], ["Ge", 0.7406, 0.9941, 0.3377], ["Si", 0.5016, 0.7516, 0.3372], ["Ge", 0.7498, 0.5027, 0.3372], ["Si", 0.1223, 0.125, 0.2944], ["Ge", 0.3778, 0.375, 0.2944], ["Si", 0.1223, 0.625, 0.2944], ["Ge", 0.3778, 0.875, 0.2944], ["Si", 0.6223, 0.125, 0.2944], ["Ge", 0.8778, 0.375, 0.2944], ["Si", 0.6223, 0.625, 0.2944], ["Ge", 0.8778, 0.875, 0.2944], ["Si", 0.0027, 0.0, 0.2523], ["Ge", 0.2472, 0.25, 0.2523], ["Si", 0.0027, 0.5, 0.2523], ["Ge", 0.2472, 0.75, 0.2523], ["Si", 0.5027, 0.0, 0.2523], ["Ge", 0.7472, 0.25, 0.2523], ["Si", 0.5027, 0.5, 0.2523], ["Ge", 0.7472, 0.75, 0.2523], ["Si", 0.1223, 0.375, 0.2103], ["Ge", 0.3778, 0.125, 0.2103], ["Si", 0.1223, 0.875, 0.2103], ["Ge", 0.3778, 0.625, 0.2103], ["Si", 0.6223, 0.375, 0.2103], ["Ge", 0.8778, 0.125, 0.2103], ["Si", 0.6223, 0.875, 0.2103], ["Ge", 0.8778, 0.625, 0.2103], ["Si", 0.0027, 0.25, 0.1682], ["Ge", 0.2472, 0.0, 0.1682], ["Si", 0.0027, 0.75, 0.1682], ["Ge", 0.2472, 0.5, 0.1682], ["Si", 0.5027, 0.25, 0.1682], ["Ge", 0.7472, 0.0, 0.1682], ["Si", 0.5027, 0.75, 0.1682], ["Ge", 0.7472, 0.5, 0.1682], ["Si", 0.1223, 0.125, 0.1262], ["Ge", 0.3778, 0.375, 0.1262], ["Si", 0.1223, 0.625, 0.1262], ["Ge", 0.3778, 0.875, 0.1262], ["Si", 0.6223, 0.125, 0.1262], ["Ge", 0.8778, 0.375, 0.1262], ["Si", 0.6223, 0.625, 0.1262], ["Ge", 0.8778, 0.875, 0.1262], ["Si", 0.0042, 0.9944, 0.0825], ["Ge", 0.2489, 0.253, 0.0856], ["Si", 0.9945, 0.5046, 0.085], ["Ge", 0.2546, 0.7444, 0.0815], ["Si", 0.5011, 0.0008, 0.0839], ["Ge", 0.7511, 0.2497, 0.0846], ["Si", 0.5002, 0.5015, 0.0818], ["Ge", 0.7485, 0.7465, 0.0837], ["Si", 0.1183, 0.3773, 0.0462], ["Ge", 0.3925, 0.1455, 0.044], ["Si", 0.1341, 0.8729, 0.0403], ["Ge", 0.3844, 0.6249, 0.0323], ["Si", 0.6303, 0.3789, 0.0427], ["Ge", 0.8766, 0.1217, 0.0411], ["Si", 0.6191, 0.8708, 0.0422], ["Ge", 0.9068, 0.655, 0.0406], ["Si", 0.0293, 0.2277, 0.0069], ["Ge", 0.2536, 0.0291, 0.0059], ["Si", 0.0806, 0.7705, 0.9806], ["Ge", 0.2131, 0.5098, 0.9963], ["Si", 0.531, 0.2439, 0.9998], ["Ge", 0.7217, 0.018, 0.0015], ["Si", 0.5286, 0.7462, 0.9915], ["Ge", 0.7529, 0.5286, 0.0077], ["O", 0.2073, 0.2639, 0.4711], ["O", 0.6707, 0.5488, 0.7367], ["Si", 0.8651, 0.8673, 0.9367], ["Ga", 0.9768, 0.4191, 0.8356], ["O", 0.889, 0.8005, 0.833], ["O", 0.1503, 0.8317, 0.9432], ["O", 0.7874, 0.1488, 0.776], ["O", 0.1819, 0.7346, 0.547], ["Ga", 0.895, 0.4797, 0.5629], ["O", 0.2837, 0.5636, 0.8687], ["O", 0.919, 0.6256, 0.6752], ["O", 0.3148, 0.1436, 0.6079], ["O", 0.5096, 0.0306, 0.5819], ["O", 0.027, 0.5607, 0.5412], ["Ga", 0.677, 0.1323, 0.8934], ["O", 0.5745, 0.3775, 0.4706], ["Ga", 0.1302, 0.1538, 0.8457], ["Ga", 0.6871, 0.2498, 0.6555], ["O", 0.441, 0.6694, 0.7512], ["Ga", 0.8902, 0.9565, 0.8564], ["O", 0.9385, 0.8083, 0.9738], ["O", 0.0153, 0.0369, 0.8298], ["Ga", 0.3296, 0.3713, 0.4862], ["Ga", 0.4524, 0.3805, 0.6432], ["Ga", 0.2222, 0.1802, 0.6545], ["O", 0.1484, 0.755, 0.8208], ["Si", 0.8303, 0.6841, 0.6406], ["O", 0.866, 0.0079, 0.6886], ["Ga", 0.1152, 0.1588, 0.5057], ["O", 0.3809, 0.4483, 0.7489], ["O", 0.6745, 0.195, 0.5349], ["O", 0.009, 0.7872, 0.484], ["O", 0.0257, 0.2606, 0.8179], ["O", 0.6756, 0.2789, 0.8573], ["Ga", 0.0722, 0.6783, 0.6754], ["Ga", 0.6545, 0.2102, 0.8051], ["O", 0.6377, 0.1629, 0.7044], ["Ga", 0.3441, 0.5858, 0.7145], ["O", 0.3932, 0.6608, 0.5945], ["O", 0.3769, 0.3998, 0.5931], ["Ga", 0.024, 0.6915, 0.5768], ["O", 0.2703, 0.9512, 0.881], ["Ga", 0.8333, 0.985, 0.6336], ["O", 0.9778, 0.359, 0.8916], ["O", 0.1282, 0.1304, 0.9898], ["O", 0.3776, 0.8915, 0.4401], ["O", 0.8775, 0.9721, 0.5097], ["O", 0.7946, 0.432, 0.5191], ["O", 0.1137, 0.4805, 0.8047], ["Si", 0.2312, 0.9009, 0.6724], ["O", 0.804, 0.7597, 0.9109], ["Ga", 0.0863, 0.4941, 0.7494], ["O", 0.9532, 0.061, 0.5903], ["O", 0.4139, 0.2618, 0.5193], ["O", 0.7721, 0.4683, 0.954], ["Ga", 0.4148, 0.1657, 0.863], ["O", 0.4837, 0.8177, 0.9519], ["O", 0.2868, 0.4992, 0.5193], ["O", 0.6049, 0.1222, 0.9876], ["O", 0.9011, 0.3437, 0.5915], ["Ga", 0.4152, 0.9267, 0.9157], ["Si", 0.8899, 0.8642, 0.4761], ["O", 0.6924, 0.6605, 0.652], ["O", 0.4375, 0.0254, 0.6624], ["Ga", 0.4368, 0.6163, 0.8647], ["Ga", 0.0103, 0.2251, 0.5862], ["Si", 0.4524, 0.0967, 0.6203], ["O", 0.4779, 0.3205, 0.963], ["O", 0.36, 0.3062, 0.8809], ["Ga", 0.8165, 0.2629, 0.5093], ["Ga", 0.9994, 0.292, 0.6983], ["O", 0.6211, 0.4021, 0.6558], ["O", 0.558, 0.5451, 0.5415], ["O", 0.232, 0.7304, 0.473], ["Ga", 0.6635, 0.078, 0.5741], ["O", 0.3213, 0.8247, 0.7011], ["Ga", 0.4071, 0.5394, 0.56], ["Ga", 0.3911, 0.0615, 0.7861], ["O", 0.11, 0.6246, 0.9795], ["O", 0.764, 0.9448, 0.5759], ["O", 0.6237, 0.5821, 0.4493], ["Ga", 0.1497, 0.6005, 0.8423], ["Ga", 0.3203, 0.263, 0.5666], ["Ga", 0.3918, 0.3974, 0.9238], ["O", 0.904, 0.9397, 0.4343], ["O", 0.1251, 0.6678, 0.6223], ["O", 0.508, 0.0666, 0.8979], ["O", 0.9896, 0.3017, 0.9652], ["O", 0.7316, 0.1174, 0.6244], ["O", 0.8629, 0.8243, 0.6376], ["Ga", 0.2617, 0.746, 0.5979], ["O", 0.6135, 0.364, 0.7868], ["Ga", 0.6758, 0.4412, 0.8361], ["Ga", 0.6557, 0.5625, 0.9262], ["O", 0.0831, 0.5193, 0.4583], ["Ga", 0.1485, 0.8505, 0.5067], ["O", 0.3017, 0.0118, 0.9537], ["O", 0.3269, 0.9057, 0.7904], ["Ga", 0.8596, 0.67, 0.8685], ["Ga", 0.1556, 0.9853, 0.9215], ["Ga", 0.284, 0.8407, 0.8396], ["Ga", 0.3096, 0.3103, 0.7296], ["Ga", 0.6185, 0.5496, 0.6814], ["O", 0.7512, 0.0374, 0.8564], ["Ga", 0.7995, 0.1363, 0.7187], ["O", 0.7594, 0.9562, 0.9528], ["O", 0.1593, 0.2412, 0.5564], ["O", 0.1488, 0.3434, 0.7276], ["O", 0.6351, 0.6414, 0.9774], ["O", 0.0951, 0.8438, 0.6852], ["Ga", 0.8321, 0.527, 0.755], ["Ga", 0.4121, 0.831, 0.7473], ["Ga", 0.5678, 0.2114, 0.49], ["O", 0.7713, 0.7782, 0.4714], ["Ga", 0.8539, 0.3345, 0.9302], ["O", 0.76, 0.2068, 0.933], ["Ga", 0.1112, 0.3093, 0.9241], ["O", 0.5219, 0.0766, 0.4624], ["Si", 0.9014, 0.9563, 0.5579], ["O", 0.4965, 0.5308, 0.9114], ["O", 0.5131, 0.1304, 0.8171], ["O", 0.2307, 0.4132, 0.947], ["Ga", 0.5281, 0.5064, 0.7707], ["O", 0.3821, 0.4291, 0.4382], ["O", 0.0918, 0.1071, 0.4349], ["O", 0.2568, 0.8875, 0.6252], ["O", 0.5414, 0.5516, 0.8254], ["O", 0.8298, 0.4616, 0.8094], ["O", 0.8708, 0.6209, 0.596], ["O", 0.7333, 0.5557, 0.8766], ["O", 0.8933, 0.3748, 0.4373], ["O", 0.1892, 0.0403, 0.6853], ["O", 0.5075, 0.9658, 0.7484], ["O", 0.9858, 0.8441, 0.5643], ["O", 0.1331, 0.1539, 0.9024], ["O", 0.072, 0.2415, 0.6465], ["Ga", 0.4976, 0.0818, 0.7093], ["O", 0.3787, 0.1637, 0.7414], ["O", 0.993, 0.1458, 0.7336], ["O", 0.9929, 0.9196, 0.7617], ["Ga", 0.0178, 0.9789, 0.7116], ["O", 0.5244, 0.2235, 0.6281], ["O", 0.3323, 0.2957, 0.6738], ["Ga", 0.9527, 0.1356, 0.7883], ["O", 0.961, 0.6388, 0.7632], ["O", 0.4481, 0.5361, 0.6743], ["Ga", 0.9991, 0.7809, 0.7895], ["O", 0.836, 0.2641, 0.6845], ["O", 0.9613, 0.9445, 0.908], ["O", 0.9628, 0.2077, 0.5224], ["O", 0.9952, 0.5788, 0.8637], ["Ga", 0.6501, 0.4977, 0.502], ["O", 0.176, 0.5959, 0.7127], ["O", 0.2835, 0.1345, 0.826], ["O", 0.1681, 0.0075, 0.5123], ["O", 0.9428, 0.4258, 0.7309], ["O", 0.7397, 0.2094, 0.4627], ["Ga", 0.1526, 0.5956, 0.5025], ["O", 0.4203, 0.7823, 0.8666]]}, "definitions": "The barrier for holes is the channel's valence edge less the insulator's, and that for electrons is the insulator's conduction edge less the channel's. By our own rule, the glass's valence edge passes over one filled level for every 20 anions, which in oxides usually puts it 0.2 to 0.7 eV under the highest, and with nitrogen can put it further. Its conduction edge passes over up to as many empty levels that are spread over fewer than ten atoms.", "notes_on_the_results": {"why_null": "Most of this design's stacks have no gap, so charge can cross their interfaces and pin the line-up. The mean barriers are left null, as are those of each stack with no gap."}, "run_times": ["r²SCAN and HSE06 on the channel's crystal in our DFT code (8 atoms): 40 s on 16 vCPUs (AMD EPYC).", "melt, quench and vibrations of the glass with PET-MAD, 6 runs (125 atoms): 2,671 to 3,158 s each on 4 vCPUs (AMD EPYC).", "r²SCAN relaxation of the glass in our DFT code, 6 runs (125 atoms): 157 to 601 s each on 16 vCPUs (AMD EPYC, Intel Xeon).", "levels of the glass in our DFT code, once with HSE06 and twice with dielectric-dependent PBE0, 6 runs (125 atoms): 372 to 672 s each on 16 vCPUs (AMD EPYC).", "melt and quench of the insulator on the channel with PET-MAD, 10 runs (247 atoms): 687 to 1,580 s each on 16 vCPUs (AMD EPYC, Intel Xeon).", "r²SCAN relaxation of the stack in our DFT code, 10 runs (247 atoms): 205 to 634 s each on 16 vCPUs (AMD EPYC, Intel Xeon)."]}